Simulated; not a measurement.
{"formula": "Mg2SnSiN4", "space_group": "I-42m", "property": "spin–orbit splittings at the band edges", "method": {"name": "r²SCAN with spin–orbit coupling", "program": "dft", "known_error": "In our tests on 11 semiconductors with no atom heavier than tellurium, r²SCAN's split-off energies were typically 5% under the measured ones (in Carrier and Wei, arXiv:cond-mat/0403409), while its gaps are usually too narrow, and its spin splittings have had only one test against measurement (Sakano et al., arXiv:1205.3005)."}, "notes": ["The bands, and so the gap, were made self-consistent with spin–orbit coupling, with no atom moved.", "Coordinates of k are in the reciprocal axes of the conventional cell.", "The remaining notes are on the crystal's structure and ground state.", "The gap in r²SCAN is typically 20 to 30% too narrow, by our tests."], "values": {"r²SCAN_gap_without_the_coupling_eV": 1.82, "r²SCAN_gap_with_the_coupling_eV": 1.82, "valence_top_at": "zone-boundary point k = (0.5, 0.5, 0)", "conduction_bottom_at": "Γ", "valence_spin_splitting_meV": 0, "valence_spin_splitting_coefficient_α_eV_Å": "under 0.05", "conduction_spin_splitting_meV": 0, "conduction_spin_splitting_coefficient_α_eV_Å": "under 0.05"}, "structure": {"cell": {"a": 4.511, "c": 9.482}, "sites": [["Mg", "4d", 0, 0.5, 0.25], ["Sn", "2a", 0, 0, 0], ["Si", "2b", 0, 0, 0.5], ["N", "8i", 0.2196, 0.2196, 0.3866]], "relaxed_in": "r²SCAN", "starting_structure": "a calculated one from the Alexandria database"}, "ground_state": {"method": "r²SCAN", "program": "dft", "energy_above_hull_meV_per_atom": 74, "magnetic_order": "none"}, "notes_on_the_results": {"notes": ["Without the coupling, neither edge is a threefold level that lies clear of the other bands, so no split-off energy is given.", "Spins at the valence edge: the band's two branches lie within 1 meV of each other. Near the zone-boundary point k = (0.5, 0.5, 0) they have no splitting that is linear in k, or one with a coefficient under 0.05 eV Å.", "Spins at the conduction edge: the band's two branches lie within 1 meV of each other. Near Γ they have no splitting that is linear in k, or one with a coefficient under 0.05 eV Å."]}, "run_times": {"this_property": ["r²SCAN+SOC single point with band energies (8 atoms, 5×5×5 k-mesh, with a search for the band edges over many further k-points): 8 s on 16 vCPUs (AMD EPYC)."]}}